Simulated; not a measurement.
{"title": "Dissociative adsorption, on bare wurtzite ZnO(10-10): Si₂Cl₆ dissociates at its bond to SiCl₃", "sort": "dissociative adsorption", "process": "Steps of this sort occur in chemical vapour and atomic layer deposition. These molecules and this surface are one of many combinations that were calculated for comparison, and need not be a working process.", "equation": "Si₂Cl₆ → SiCl₃* + SiCl₃*", "notation": "A star marks what is bound to the surface. SiCl₃ is trichlorosilyl.", "surface": "bare wurtzite ZnO(10-10)", "molecules": ["Si₂Cl₆, hexachlorodisilane (HCDS)"], "series": [{"series": "on several surfaces: Si₂Cl₆ dissociates at its bond to SiCl₃", "what_changes": "the surface", "here": "bare wurtzite ZnO(10-10)"}], "method": {"slab": "The slab was cut from the bulk crystal, with 4 bilayers, of which the lowest 2 are held. Its back is bare and relaxed. The cell has r²SCAN+rVV10's own lattice constants. For this record DFT relaxed all but the 64 held atoms of the slab's 128 (Zn₆₄O₆₄), in a periodic cell of 12.90 by 10.39 Å at 90° (1.34 nm²) that is 27.5 Å high.", "dft": "Plane-wave PAW DFT in our DFT code, with a cutoff of 540 eV (around which the plane waves fade out), the Γ point alone, Gaussian smearing of 0.01 eV and a dipole correction. Each gas is one molecule in a box, at the same cutoff. Structures were converged on r²SCAN+rVV10's own forces, to 0.03 eV/Å unless a doubt says otherwise, by our optimiser, in which a learned potential only chooses the next point. Each energy is then a single point with a search for lower electronic states, magnetic ones included. The values in HSE06-D3(BJ), rev-vdW-DF2, RPBE and ωB97M-V are such single points on r²SCAN+rVV10's structures, and not those methods' own minima or saddles. RPBE has no dispersion term, so can put a state that dispersion binds, as it does a large adsorbed molecule, far too high.", "search": "Paths were searched with the potential PET-MAD (PET-MAD-S 1.6, learned from r²SCAN without spin), with D3(BJ) added. From 4 choices of reacting atoms it relaxed 207 poses with the bonds half made, tried to climb from 33 of them to saddles, and drove the bonds from 20 other starts, and found 16 paths, repeats included. The choices were of these sorts: with the molecule's Si brought to an O atom bonded to three Zn, and its Si to a Zn atom bonded to three O, across the bond between those; with the molecule's Si brought to an O atom bonded to three Zn, and its Si to a Zn atom bonded to three O; with the molecule's Si brought to an O atom bonded to four Zn, and its Si to a Zn atom bonded to three O, across the bond between those. A second learned potential made 149 further searches for saddles and relaxed 200 poses of the adsorbed gas. 2 of the lowest paths were then tried in DFT. Each saddle has a negative curvature in DFT, and was followed down on both sides. A lower path, or another reaction altogether, may exist. Any barrier between the gas and the path's start wasn't searched for in DFT.", "zero_point_terms": "They are harmonic, from the vibrations of 14 atoms at and around the reacting bonds, with all the others held. Each is for r²SCAN+rVV10's own states, and needn't suit a method whose value is between others.", "warnings": "The optimiser's points go through the program's interface for dynamics, which can warn of a trajectory's energy whenever the search jumps to an unrelated structure. A real change of electronic state at a given structure shows against its single point, and is then listed as a doubt."}, "known_errors": ["This sort of step missed our check against measurements. Against 2 measured activation energies of water's and methanol's sticking on Si(001), with zero-point terms added, r²SCAN+rVV10 was off by 0.45 eV on average (123% of their mean size), and too low in each. On the same structures the error was 0.27 eV (74%) in HSE06-D3(BJ), 0.33 eV (92%) in rev-vdW-DF2, 0.15 eV (40%) in RPBE. An apparent activation energy of sticking is only a rough measure of the saddle's energy from the gas. No precursor was checked.", "In 97 random steps of this kind, searched with one potential, a second search with twice the tries found a path more than 0.1 eV lower, or one with no barrier, in 16, where barriers averaged 0.9 eV. Three slower ones hadn't ended, and neither search can find a mechanism that wasn't among its routes.", "On our structures, mostly of non-metals, VASP's single points repeated 133 of r²SCAN+rVV10's barriers to 0.008 eV on average (1% of their mean size), and 159 reaction energies to 0.012 eV (1%). A finer k-mesh moved such values by under 0.01 eV on average (under 1%), and by 0.17 eV at most.", "Energies are electronic ones, extrapolated to no smearing, with no zero-point, thermal or entropy terms and no spin–orbit coupling. They hold for this slab and coverage, and the slab's size wasn't varied for this case."], "reacting_bonds": {"site_and_mechanism": "with the molecule's Si brought to an O atom bonded to three Zn, and its Si to a Zn atom bonded to three O, across the bond between those", "bonds_to_form": ["Si129–O128", "Si131–Zn120"], "bonds_to_break": ["Si129–Si131"], "bonds_free_to_break_or_stay": ["O128–Zn120"]}, "outcome": "Two saddles were found on the path.", "values": [{"quantity": "barrier", "definition": "The energy of saddle 2 less that of intermediate 1. It's the path's largest rise from a minimum to a later saddle.", "eV": {"r²SCAN+rVV10": 0.32, "HSE06-D3(BJ)": 0.31, "rev-vdW-DF2": 0.31, "RPBE": 0.31, "ωB97M-V": 0.33}, "agreement": "The slab's 4 methods with dispersion span 0.02 eV, or 6% of r²SCAN+rVV10's value.", "zero_point_term_to_add_eV": {"r²SCAN+rVV10": -0.01}}, {"quantity": "saddle's energy from the gas", "definition": "The energy of saddle 1 less that of the reactants apart. It's negative where the saddle lies below the gas's level.", "eV": {"r²SCAN+rVV10": -0.94, "HSE06-D3(BJ)": -1.06, "rev-vdW-DF2": -0.67, "RPBE": 0.88, "ωB97M-V": -0.98}, "agreement": "The slab's 4 methods with dispersion agree on the sign, and span 0.39 eV, or 41% of r²SCAN+rVV10's value. RPBE, without dispersion, has the opposite sign to r²SCAN+rVV10.", "zero_point_term_to_add_eV": {"r²SCAN+rVV10": 0.0}}, {"quantity": "reverse barrier", "definition": "The energy of saddle 1 less that of the path's end. It's the largest such rise on the way back from the path's end.", "eV": {"r²SCAN+rVV10": 2.03, "HSE06-D3(BJ)": 2.13, "rev-vdW-DF2": 1.88, "RPBE": 1.77, "ωB97M-V": 2.25}, "agreement": "The slab's 4 methods with dispersion span 0.37 eV, or 18% of r²SCAN+rVV10's value.", "zero_point_term_to_add_eV": {"r²SCAN+rVV10": -0.02}}, {"quantity": "largest rise", "definition": "Each method's own largest rise from one state to a later one, between the reactants and the products, among the states that it calculated. In r²SCAN+rVV10 it's from intermediate 1 to saddle 2.", "eV": {"r²SCAN+rVV10": 0.32, "HSE06-D3(BJ)": 0.31, "rev-vdW-DF2": 0.31, "RPBE": 0.88, "ωB97M-V": 0.33}, "agreement": "The slab's 4 methods with dispersion span 0.02 eV, or 6% of r²SCAN+rVV10's value.", "zero_point_term_to_add_eV": {"r²SCAN+rVV10": -0.01}}, {"quantity": "adsorption energy", "definition": "The energy of intermediate 1 less that of the reactants apart. It's negative where the gas binds. In that state O128–Si129 formed already, though none of the step's bonds has parted. Only places near the reacting sites were searched.", "eV": {"r²SCAN+rVV10": -2.27, "HSE06-D3(BJ)": -2.5, "rev-vdW-DF2": -1.89, "RPBE": -0.12, "ωB97M-V": -2.41}, "agreement": "The slab's 4 methods with dispersion agree on the sign, and span 0.61 eV, or 27% of r²SCAN+rVV10's value. RPBE, without dispersion, has the same sign as r²SCAN+rVV10.", "zero_point_term_to_add_eV": {"r²SCAN+rVV10": 0.01}}, {"quantity": "reaction energy", "definition": "The energy of the path's end less that of the reactants apart. It's negative where the step releases energy. The product is the minimum in which this path ends, and may not be the lowest.", "eV": {"r²SCAN+rVV10": -2.98, "HSE06-D3(BJ)": -3.19, "rev-vdW-DF2": -2.56, "RPBE": -0.9, "ωB97M-V": -3.22}, "agreement": "The slab's 4 methods with dispersion agree on the sign, and span 0.66 eV, or 22% of r²SCAN+rVV10's value. RPBE, without dispersion, has the same sign as r²SCAN+rVV10.", "zero_point_term_to_add_eV": {"r²SCAN+rVV10": 0.02}}], "rate_constants": {"about": "log₁₀ of rates in s⁻¹ over one saddle at one site, by harmonic transition-state theory. Each takes its method's energies, and r²SCAN+rVV10's quantum vibrations of the atoms that the zero-point terms cover, with those under 50 cm⁻¹ raised to that. The spread is that of the methods with dispersion. It isn't the whole error, since tunnelling, other paths, anharmonic motion and the other atoms' entropy are left out. None is given where a barrier is too low for the theory, or from a molecule that the method binds by under 3kT. They haven't been checked against measurements, and aren't rates of growth or etching.", "tables": [{"of": "From intermediate 1 over saddle 2. The molecule can desorb instead, so this doesn't rank gases by how readily they react.", "rates": [{"celsius": 100, "log10_per_second": {"r²SCAN+rVV10": 8.2, "HSE06-D3(BJ)": 8.5, "rev-vdW-DF2": 8.5, "RPBE": 8.5, "ωB97M-V": 8.2}, "spread_in_decades": 0.3}, {"celsius": 200, "log10_per_second": {"r²SCAN+rVV10": 9.2, "HSE06-D3(BJ)": 9.3, "rev-vdW-DF2": 9.4, "RPBE": null, "ωB97M-V": 9.1}, "spread_in_decades": 0.3}, {"celsius": 300, "log10_per_second": {"r²SCAN+rVV10": 9.8, "HSE06-D3(BJ)": 9.9, "rev-vdW-DF2": 9.9, "RPBE": null, "ωB97M-V": 9.7}, "spread_in_decades": 0.2}, {"celsius": 400, "log10_per_second": {"r²SCAN+rVV10": 10.2, "HSE06-D3(BJ)": 10.3, "rev-vdW-DF2": 10.3, "RPBE": null, "ωB97M-V": 10.1}, "spread_in_decades": 0.2}]}, {"of": "Backwards from the path's end over saddle 1.", "rates": [{"celsius": 100, "log10_per_second": {"r²SCAN+rVV10": -14.6, "HSE06-D3(BJ)": -16.0, "rev-vdW-DF2": -12.6, "RPBE": -11.1, "ωB97M-V": -17.5}, "spread_in_decades": 4.9}, {"celsius": 200, "log10_per_second": {"r²SCAN+rVV10": -8.9, "HSE06-D3(BJ)": -9.9, "rev-vdW-DF2": -7.3, "RPBE": -6.1, "ωB97M-V": -11.1}, "spread_in_decades": 3.8}, {"celsius": 300, "log10_per_second": {"r²SCAN+rVV10": -5.1, "HSE06-D3(BJ)": -6.0, "rev-vdW-DF2": -3.8, "RPBE": -2.8, "ωB97M-V": -7.0}, "spread_in_decades": 3.2}, {"celsius": 400, "log10_per_second": {"r²SCAN+rVV10": -2.5, "HSE06-D3(BJ)": -3.2, "rev-vdW-DF2": -1.4, "RPBE": -0.5, "ωB97M-V": -4.1}, "spread_in_decades": 2.7}]}]}, "notes": ["A separate search over sites and conformers found no product of this equation alone that lies more than 0.05 eV below this path's."], "states": {"about": "All of these are r²SCAN+rVV10's, unless a key names another method. An atom's number is its place in the cell, and a bonded neighbour is any atom within about 1.3 times the sum of the covalent radii, which at a saddle can be a mere contact. Energies count from the surface before the step, with any arriving gas far away. An imaginary wavenumber is from DFT's curvature along a direction that the optimiser's model gave, so its size is a lower limit. A slab's gap and edges are those of the whole thin slab at its k-points, surface states and underside included, so they aren't the material's own. Where a molecule has no bound empty level, its LUMO is a state of its box. The dipole is the whole cell's, and is positive where its positive end is on top.", "in_order": [{"state": "the surface before the step", "is": "a minimum", "lengths_Å": {"O128–Zn120": 1.84}, "bonded_neighbours_Å": {"Zn120": "O128 1.84, O106 1.91, O112 1.91", "O128": "Zn120 1.84, Zn98 1.91, Zn104 1.91"}, "bader_charges_e": {"Zn120": 1.25, "O128": -1.24}, "gap_eV": {"r²SCAN+rVV10": 1.26, "HSE06-D3(BJ)": 2.55}, "band_edges_from_the_vacuum_eV": {"r²SCAN+rVV10": {"highest_filled": -5.89, "lowest_empty": -4.63}, "HSE06-D3(BJ)": {"highest_filled": -6.7, "lowest_empty": -4.15}}, "dipole_e_Å": -0.01}, {"state": "the arriving gas", "is": "a molecule of Si₂Cl₆", "lengths_Å": {"Si129–Si131": 2.33}, "bonded_neighbours_Å": {"Si129": "Cl136 2.03, Cl134 2.03, Cl135 2.03, Si131 2.33", "Si131": "Cl133 2.03, Cl132 2.03, Cl130 2.03, Si129 2.33"}, "bader_charges_e": {"Si129": 2.27, "Si131": 2.27}, "homo_lumo_gap_eV": {"r²SCAN+rVV10": 6.07, "HSE06-D3(BJ)": 6.81}}, {"state": "the path's start", "is": "a minimum", "energy_eV": -1.04, "lengths_Å": {"Si129–O128": 3.24, "Si131–Zn120": 3.58, "Si129–Si131": 2.36, "O128–Zn120": 1.88}, "bonded_neighbours_Å": {"Zn120": "O128 1.88, O106 1.92, O112 1.93, Cl130 2.61", "O128": "Zn120 1.88, Zn98 1.93, Zn104 1.93", "Si129": "Cl135 2.02, Cl136 2.04, Cl134 2.06, Si131 2.36", "Si131": "Cl132 2.03, Cl133 2.03, Cl130 2.07, Si129 2.36"}, "bader_charges_e": {"Zn120": 1.26, "O128": -1.26, "Si129": 2.3, "Si131": 2.23, "sum over the atoms from the gas": 0.04}, "gap_eV": {"r²SCAN+rVV10": 1.29, "HSE06-D3(BJ)": 2.58}, "dipole_e_Å": 0.29, "other_bonds_since_the_reactants": "Zn120–Cl130 formed"}, {"state": "saddle 1", "is": "a saddle", "energy_eV": -0.94, "lengths_Å": {"Si129–O128": 2.54, "Si131–Zn120": 3.37, "Si129–Si131": 2.37, "O128–Zn120": 1.91}, "angles_deg": {"Si131–Si129–O128": 84, "Zn120–O128–Si129": 119, "Si129–Si131–Zn120": 82, "O128–Zn120–Si131": 71}, "imaginary_wavenumber_per_cm": 98, "bonded_neighbours_Å": {"Zn120": "O128 1.91, O112 1.92, O106 1.92, Cl130 2.51", "O128": "Zn120 1.91, Zn98 1.99, Zn104 1.99", "Si129": "Cl135 2.03, Cl134 2.08, Cl136 2.09, Si131 2.37", "Si131": "Cl133 2.03, Cl132 2.06, Cl130 2.07, Si129 2.37"}, "bader_charges_e": {"Zn120": 1.25, "O128": -1.26, "Si129": 2.33, "Si131": 2.16, "sum over the atoms from the gas": 0.04}, "gap_eV": {"r²SCAN+rVV10": 1.3, "HSE06-D3(BJ)": 2.59}, "dipole_e_Å": 0.08, "other_bonds_since_the_reactants": "Zn114–Cl132, Zn119–Cl134 and Zn120–Cl130 formed"}, {"state": "intermediate 1", "is": "a minimum", "energy_eV": -2.27, "lengths_Å": {"Si129–O128": 1.67, "Si131–Zn120": 3.18, "Si129–Si131": 2.41, "O128–Zn120": 2.06}, "bonded_neighbours_Å": {"Zn120": "O112 1.89, O106 1.90, O128 2.06, Cl130 2.47", "O128": "Si129 1.67, Zn120 2.06, Zn98 2.17, Zn104 2.19", "Si129": "O128 1.67, Cl135 2.10, Cl136 2.10, Cl134 2.37, Si131 2.41", "Si131": "Cl133 2.03, Cl130 2.12, Cl132 2.12, Si129 2.41"}, "bader_charges_e": {"Zn120": 1.28, "O128": -1.51, "Si129": 2.82, "Si131": 1.74, "sum over the atoms from the gas": 0.19}, "gap_eV": {"r²SCAN+rVV10": 1.31, "HSE06-D3(BJ)": 2.6}, "dipole_e_Å": -0.12, "other_bonds_since_the_reactants": "Zn114–Cl132, Zn119–Cl134 and Zn120–Cl130 formed"}, {"state": "saddle 2", "is": "a saddle", "energy_eV": -1.94, "lengths_Å": {"Si129–O128": 1.64, "Si131–Zn120": 2.7, "Si129–Si131": 2.74, "O128–Zn120": 2.08}, "angles_deg": {"Si131–Si129–O128": 99, "Zn120–O128–Si129": 102, "Si129–Si131–Zn120": 65, "O128–Zn120–Si131": 90}, "imaginary_wavenumber_per_cm": 115, "bonded_neighbours_Å": {"Zn120": "O106 1.90, O112 1.91, O128 2.08, Si131 2.70", "O128": "Si129 1.64, Zn120 2.08, Zn104 2.11, Zn98 2.15", "Si129": "O128 1.64, Cl136 2.05, Cl135 2.06, Cl134 2.23, Si131 2.74", "Si131": "Cl133 2.06, Cl130 2.07, Cl132 2.16, Zn120 2.70, Si129 2.74"}, "bader_charges_e": {"Zn120": 1.21, "O128": -1.53, "Si129": 2.9, "Si131": 1.79, "sum over the atoms from the gas": 0.27}, "gap_eV": {"r²SCAN+rVV10": 1.31, "HSE06-D3(BJ)": 2.6}, "dipole_e_Å": -0.2, "other_bonds_since_the_reactants": "Zn114–Cl132 and Zn119–Cl134 formed"}, {"state": "the path's end", "is": "a minimum", "energy_eV": -2.98, "lengths_Å": {"Si129–O128": 1.59, "Si131–Zn120": 2.39, "Si129–Si131": 4.22, "O128–Zn120": 3.18}, "bonded_neighbours_Å": {"Zn120": "O112 1.98, O106 2.00, O127 2.17, Si131 2.39", "O128": "Si129 1.59, Zn104 2.03, Zn98 2.03", "Si129": "O128 1.59, Cl136 2.02, Cl135 2.02, Cl134 2.10", "Si131": "Cl133 2.06, Cl130 2.07, Cl132 2.17, Zn120 2.39"}, "bader_charges_e": {"Zn120": 1.0, "O128": -1.53, "Si129": 3.1, "Si131": 1.93, "sum over the atoms from the gas": 0.52}, "gap_eV": {"r²SCAN+rVV10": 1.33, "HSE06-D3(BJ)": 2.62}, "dipole_e_Å": -0.19, "other_bonds_since_the_reactants": "Zn114–Cl132, Zn119–Cl134 and Zn120–O127 formed"}]}, "structures": {"about": "Positions in Å of the reacting groups and the atoms that hold them, with the vacuum along +z. The slab is periodic in its plane, so two bonded atoms may be printed a cell apart. The minima and saddles are r²SCAN+rVV10's.", "the path's start": "Zn98 12.88 10.38 14.50; Zn104 9.70 10.36 14.51; O106 12.88 7.15 14.37; O112 9.68 7.13 14.32; Zn114 14.50 7.97 14.97; Zn119 11.31 13.13 15.08; Zn120 11.27 7.92 15.08; O127 11.29 4.57 15.33; O128 11.30 9.76 15.43; Si129 11.00 10.88 18.46; Cl130 10.60 7.26 17.51; Si131 11.73 8.64 18.56; Cl132 13.66 8.47 17.98; Cl133 11.56 8.05 20.50; Cl134 12.28 12.14 17.45; Cl135 9.12 11.08 17.74; Cl136 11.04 11.55 20.39", "saddle 1": "Zn98 12.87 10.37 14.49; Zn104 9.72 10.34 14.56; O106 12.88 7.16 14.37; O112 9.69 7.14 14.33; Zn114 14.49 7.96 15.06; Zn119 11.33 13.11 15.07; Zn120 11.27 7.91 15.12; O127 11.29 4.56 15.30; O128 11.33 9.76 15.58; Si129 11.38 10.41 18.04; Cl130 11.00 6.82 17.37; Si131 12.19 8.20 18.35; Cl132 14.13 7.83 17.77; Cl133 12.08 7.65 20.30; Cl134 12.40 12.05 17.23; Cl135 9.37 10.52 17.80; Cl136 11.65 10.98 20.03", "saddle 2": "Zn98 13.00 10.35 14.39; Zn104 9.57 10.42 14.39; O106 12.89 7.18 14.39; O112 9.74 7.20 14.44; Zn114 14.53 7.82 15.26; Zn119 11.26 13.07 15.16; Zn120 11.34 7.74 15.35; O127 11.31 4.53 15.12; O128 11.25 9.82 15.51; Si129 11.29 10.04 17.14; Cl130 10.98 5.89 17.77; Si131 12.19 7.57 17.90; Cl132 14.19 6.88 17.46; Cl133 12.38 7.88 19.93; Cl134 10.53 12.14 17.21; Cl135 9.69 9.36 18.24; Cl136 13.08 10.59 17.97", "the path's end": "Zn98 12.92 10.37 14.45; Zn104 9.62 10.45 14.37; O106 12.90 7.14 14.39; O112 9.78 7.16 14.50; Zn114 14.48 7.87 15.24; Zn119 11.26 13.26 15.13; Zn120 11.36 6.86 15.64; O127 11.29 4.75 15.12; O128 11.23 10.03 15.53; Si129 11.07 10.36 17.08; Cl130 12.67 4.39 18.07; Si131 12.44 6.42 17.74; Cl132 14.50 7.06 17.52; Cl133 11.97 7.13 19.61; Cl134 10.37 12.32 17.33; Cl135 9.70 9.19 18.01; Cl136 12.84 10.32 18.06"}, "run_times": ["search for the step's paths with the learned potential PET-MAD and D3(BJ) (136 atoms): 5,838 s on 16 vCPUs (AMD EPYC).", "first guesses at the step's saddles with the learned potential PET-MAD and D3(BJ) (136 atoms): 483 s on 16 vCPUs (AMD EPYC).", "searches for saddles and their ends with a learned potential, and not DFT, 3 runs (136 atoms): 20 to 397 s each on one shared H100.", "turning groups about their bonds, with no energies: 2 s on 4 vCPUs (AMD EPYC).", "relaxations with a learned potential, and not DFT, 2 runs (136 atoms): 17 to 59 s each on one shared H100.", "checks of the proposed structures with the learned potential PET-MAD and D3(BJ), 2 runs (136 atoms): 20 to 381 s each on 8 vCPUs (AMD EPYC).", "r²SCAN+rVV10 relaxation in our DFT code, with the learned potential PET-MAD choosing the steps, 6 runs (128 to 136 atoms): 35 to 300 s each on 16 vCPUs (AMD EPYC, Intel Xeon).", "r²SCAN+rVV10 single point in our DFT code, with a search for lower electronic states, 11 runs (128 to 136 atoms): 58 to 200 s each on 16 vCPUs (AMD EPYC, AMD EPYC 9755, Intel Xeon).", "r²SCAN+rVV10 relaxation of a molecule in our DFT code, with the learned potential PET-MAD choosing the steps (8 atoms): 18 s on 8 vCPUs (AMD EPYC).", "r²SCAN+rVV10 single point of a molecule in our DFT code, with a search for lower electronic states (8 atoms): 25 s on 8 vCPUs (AMD EPYC).", "r²SCAN+rVV10 search for saddles and their ends in our DFT code, with the learned potential PET-MAD choosing the steps, 2 runs (136 atoms): 357 to 512 s each on 16 vCPUs (AMD EPYC).", "search for the lowest product with the learned potential PET-MAD and D3(BJ) (136 atoms): 475 s on 16 vCPUs (AMD EPYC).", "rev-vdW-DF2 single point of a molecule in our DFT code, with a search for lower electronic states (8 atoms): 36 s on 8 vCPUs (Intel Xeon).", "RPBE single point of a molecule in our DFT code, with a search for lower electronic states (8 atoms): 17 s on 8 vCPUs (Intel Xeon).", "HSE06-D3(BJ) single point of a molecule in our DFT code, with a search for lower electronic states (8 atoms): 10 s on one H200.", "ωB97M-V single point of a molecule in our DFT code, with a search for lower electronic states (8 atoms): 16 s on one H200.", "rev-vdW-DF2 single point in our DFT code, with a search for lower electronic states (128 atoms): 68 s on 16 vCPUs (AMD EPYC).", "RPBE single point in our DFT code, with a search for lower electronic states (128 atoms): 93 s on 16 vCPUs (Intel Xeon).", "HSE06-D3(BJ) single point in our DFT code, with a search for lower electronic states (128 atoms): 14 s on one H200.", "ωB97M-V single point in our DFT code, with a search for lower electronic states (128 atoms): 31 s on one H200.", "rev-vdW-DF2 single points on 5 structures in our DFT code, with a search for lower electronic states (136 atoms): 272 s on 16 vCPUs (AMD EPYC).", "RPBE single points on 5 structures in our DFT code, with a search for lower electronic states (136 atoms): 657 s on 16 vCPUs (Intel Xeon).", "HSE06-D3(BJ) single points on 5 structures in our DFT code, with a search for lower electronic states (136 atoms): 79 s on one H100.", "ωB97M-V single points on 5 structures in our DFT code, with a search for lower electronic states (136 atoms): 142 s on one H100.", "r²SCAN+rVV10 force constants by finite differences in our DFT code, 6 runs (128 to 136 atoms): 434 to 1,407 s each on 16 vCPUs (AMD EPYC, Intel Xeon).", "r²SCAN+rVV10 force constants by finite differences in our DFT code (8 atoms): 246 s on 8 vCPUs (Intel Xeon)."]}